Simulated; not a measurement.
{"formula": "RbAg2PSe2S2", "space_group": "C2", "property": "band gap", "method": {"name": "HSE06, without phonons or spin–orbit coupling, but for the values that name the coupling", "program": "dft", "known_error": "In our tests on 80 compounds of Cu or Ag, HSE06 missed the measured gap by 0.35 eV on average, and was usually too narrow."}, "notes": ["Coordinates of k are in the reciprocal axes of the conventional cell."], "caution": "The crystal's structure or ground state is in some doubt; see the notes after the results.", "values": {"band_gap_eV": 1.83, "gap_type": "indirect", "valence_top_at": "zone-boundary point k = (1, 0, 0)", "conduction_bottom_at": "Γ", "least_direct_gap_eV": 2.01, "least_direct_gap_at": "zone-boundary point k = (1, 0, 0)", "band_gap_with_spin_orbit_eV": 1.83}, "structure": {"cell": {"a": 10.39, "b": 6.723, "c": 6.894, "beta": 126.72}, "sites": [["Rb", "2a", 0, 0, 0], ["Ag", "4c", 0.309, 0.413, 0.3135], ["P", "2b", 0, 0.4192, 0.5], ["Se", "4c", 0.1155, 0.6073, 0.8292], ["S", "4c", 0.1686, 0.2477, 0.5126]], "relaxed_in": "r²SCAN+rVV10", "starting_structure": "a calculated one from the Open Quantum Materials Database"}, "ground_state": {"method": "r²SCAN+rVV10", "program": "dft", "energy_above_hull_meV_per_atom": 8, "band_gap_eV": 1.23, "magnetic_order": "none"}, "notes_on_the_results": {"notes": ["Spin–orbit coupling doesn't change the gap in r²SCAN on this structure, and so is taken not to change HSE06's.", "The remaining notes are on the crystal's structure and ground state.", "The crystal's relaxation moved far from the starting structure."]}, "run_times": {"this_property": ["HSE06 single point with band energies (8 atoms, 80 k-points, bands at 4 k-points): 34 s on 16 vCPUs (Intel Xeon).", "r²SCAN single point, 2 runs (8 atoms): 9 s (48 k-points) and 21 s (6×6×6 k-mesh) on 4 vCPUs (Intel Xeon).", "r²SCAN single point with band energies, 2 runs (8 atoms, 48 k-points): 10 s (bands at 22 k-points) and 39 s (bands at 116 k-points) on 4 vCPUs (Intel Xeon).", "r²SCAN+SOC single point with band energies (8 atoms, 48 k-points, with a search for the band edges over many further k-points): 39 s on 16 vCPUs (Intel Xeon).", "Together these used 25 vCPU-minutes.", "Of these, the runs added for a study of the band edges with spin–orbit coupling (methods run: r²SCAN, r²SCAN+SOC) used 16 vCPU-minutes.", "A calculation may also rest on runs that weren't added for it."]}}